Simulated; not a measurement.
{"formula": "CoCrS2", "space_group": "P-4m2", "property": "magnetic moments under pressure", "method": {"name": "r²SCAN+rVV10, from cells of slightly less and more volume with the shape and atoms relaxed, at 0 K", "program": "dft", "known_error": "In our tests of r²SCAN on three strongly magnetic metals, the net moment's fall with pressure was within 12% of the measured one in two of them, but three times too small in YFe₂, and in 29 crystals whose d ln m/d ln V was 1 or more, another meta-GGA found no magnetic order in half, and typically differed by a factor of two in the rest."}, "notes": ["Its molecules, chains or layers are only weakly bound to one another, so the modulus, and any slope per GPa, is rough.", "The remaining notes are on the crystal's structure and ground state.", "Without a U, r²SCAN+rVV10 can turn an insulating sulfide or selenide with moments into a metal, as r²SCAN did GaV₄S₈ in our tests, though most such metals had no gap in HSE06 either.", "r²SCAN+rVV10 can give a metal moments that are too large, or that the real one lacks, and can choose the wrong order.", "r²SCAN puts the magnetic metals Cr, Fe and Co too low in energy beside many of their compounds, so this crystal's energy above the hull may be too high."], "caution": "The crystal's structure or ground state is in some doubt; see the notes after the results.", "structure": {"cell": {"a": 3.764, "c": 5.053}, "sites": [["Co", "1a", 0, 0, 0], ["Cr", "1b", 0.5, 0.5, 0], ["S", "2g", 0, 0.5, 0.2491]], "relaxed_in": "r²SCAN+rVV10", "starting_structure": "a calculated one from the Alexandria database"}, "values": {"log_moment_slope_with_log_volume": 0.42, "hydrostatic_bulk_modulus_GPa": 27.9}, "ground_state": {"method": "r²SCAN+rVV10", "program": "dft", "energy_above_hull_meV_per_atom": 213, "magnetic_order": "antiferromagnetic", "kind_of_order_is_decided_in_this_method": false}, "notes_on_the_results": {"notes": ["With 2% less and more volume (steps of 0.02 in ln V), and the shape and atoms relaxed, in the same magnetic order, the pressure changes by +0.61 and −0.50 GPa, which is a bulk modulus of 27.9 GPa. Each 1% of volume changes a by 0.10% and c by 0.79%.", "The integral of the spin density's size, which is 1.31 μB per atom, changes by −0.90% when squeezed and by +0.80% when stretched, so d ln m/d ln V is 0.42.", "The remaining notes are on the crystal's structure and ground state.", "The magnetic order is undecided, since the lowest states are too close to rank with confidence."]}, "run_times": {"this_property": ["r²SCAN+rVV10 relaxation in a fixed cell, 5 runs (8 atoms, 588 k-points, spin-polarised): from 15 s (1 step) to 22 s (3 steps) on 16 vCPUs (AMD EPYC), summing to 89 s."]}}